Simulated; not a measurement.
{"formula": "LaInSe2", "space_group": "Amm2", "property": "band gap", "method": {"name": "HSE06, without phonons or spin–orbit coupling, but for the values that name the coupling", "program": "dft"}, "notes": ["HSE06's band edges were sought on its k-mesh, at points where the ground state's bands lie at or near their edges, and where its own levels pointed to a narrower gap. So a place that symmetry doesn't fix is usually taken from those bands, and is only rough.", "Coordinates of k are in the reciprocal axes of the conventional cell."], "values": {"band_gap_eV": 0.32, "gap_type": "indirect", "valence_top_at": "zone-boundary point k = (0.5, 0, 1)", "conduction_bottom_at": "near k = (0, 0, 0.64)", "least_direct_gap_eV": 0.76, "least_direct_gap_at": "near k = (0.5, 0, 0.56)", "band_gap_with_spin_orbit_eV": 0.32}, "structure": {"cell": {"a": 4.424, "b": 4.167, "c": 11.365}, "sites": [["La", "2a", 0, 0, 0], ["In", "2b", 0.5, 0, 0.2112], ["Se", "2a", 0, 0, 0.7139], ["Se", "2b", 0.5, 0, 0.4428]], "relaxed_in": "r²SCAN+rVV10", "starting_structure": "a calculated one from the Alexandria database"}, "ground_state": {"method": "r²SCAN+rVV10", "program": "dft", "energy_above_hull_meV_per_atom": 22, "band_gap_eV": 0.17, "magnetic_order": "none"}, "notes_on_the_results": {"notes": ["Spin–orbit coupling doesn't change the gap in r²SCAN on this structure, and so is taken not to change HSE06's."], "on_the_method": {"known_error": "In our tests on 27 semiconductors to which it gave under 1 eV, HSE06 missed the measured gap by 0.2 eV on average."}}, "run_times": {"this_property": ["HSE06 single point with band energies, 3 runs (4 atoms, 144 k-points): from 19 s (bands at 8 k-points) to 25 s (bands at 9 k-points) on 16 vCPUs (AMD EPYC), summing to 65 s.", "r²SCAN single point, 2 runs (4 atoms): 7 s (100 k-points) and 12 s (420 k-points) on 4 vCPUs (AMD EPYC).", "r²SCAN single point with band energies, 3 runs (4 atoms, 200 k-points): from 8 s (bands at 14 k-points) to 17 s (bands at 216 k-points) on 4 vCPUs (AMD EPYC), summing to 36 s.", "r²SCAN+SOC single point with band energies (4 atoms, 144 k-points, with a search for the band edges over many further k-points): 13 s on 16 vCPUs (AMD EPYC).", "Together these used 24 vCPU-minutes.", "Of these, the runs added for a study of the band edges with spin–orbit coupling (methods run: r²SCAN, r²SCAN+SOC) used 7.1 vCPU-minutes.", "A calculation may also rest on runs that weren't added for it."]}}